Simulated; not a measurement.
{"property": "capture of carriers at a defect's level", "host": "β-Ga₂O₃", "formula": "Ga2O3", "space_group": "C2/m", "defect": "Mg on a site of Ga next to a vacancy of Ga", "symbol": "Mg_Ga–v_Ga", "level": "(-1/-2)", "lies_on": "site 1 of Ga's 2 kinds (4 O at a mean 1.84 Å in the crystal) and site 2 of Ga's 2 kinds (6 O at a mean 2.00 Å in the crystal)", "series": ["Capture at the levels of Mg_Ga–v_Ga in β-Ga₂O₃", "Capture at the (-1/-2) level of Mg_Ga in β-Ga₂O₃, alone and with a neighbouring defect", "Capture at the (-1/-2) level of v_Ga in β-Ga₂O₃, alone and with a neighbouring defect"], "method": "Every value is calculated by DFT, and not measured, in our plane-wave PAW DFT code. Each is under its method's name: the screened hybrid HSE06; DD-r²SCAN, which is r²SCAN with a share of 1/ε∞ = 0.265 of unscreened exact exchange; the middle-range hybrid HISS; or plain r²SCAN, whose gap is too narrow. The cell has 170 sites, on r²SCAN's lattice, with one mean-value k-point and smooth cutoffs centred on 510 eV (HSE06 and HISS) and 540 eV (DD-r²SCAN and r²SCAN). Each charge's start came from a search of many sites, shapes and spins in r²SCAN and HSE06, on an earlier build, or from further HSE06 relaxations that bettered it. HSE06 relaxed those starts. To find two states that a downhill path joins, one charge's structure is then given the other charge and relaxed. Each method relaxed both states at those spins, and followed each along the line through the minima, with closed shells kept unpolarised. Lower electronic states were searched for at both minima's structures, and not at the other points. The points take a looser SCF tolerance than the default, which moved a test's energy by under 0.2 meV. Where the carrier leaves its orbital on the defect, the difference of the two curves is extended as a straight line. Levels have Kumagai and Oba's correction (Phys. Rev. B 89, 195205), and count from that method's own band edges. The ions beyond the cell are added, as a second vibration that a point charge displaces, to the relaxation energies, Huang–Rhys factors, light, barriers and cross-sections. Cross-sections follow Alkauskas, Yan and Van de Walle (Phys. Rev. B 90, 075202), on each method's anharmonic curves. All take HSE06's electron–phonon coupling with the bands within 26 meV of the edge, uncorrected for the cell's charge, and a point charge's Sommerfeld factor at HSE06's harmonic mean mass. That analysis is by our own code. There is no spin–orbit coupling, dispersion term, vibrational entropy or narrowing of the gap by vibrations.", "lab_check": {"result": "This kind missed most of the marks that were set before it was compared with measurements. Only its levels passed. The figures are HSE06's, mostly for Si, Ge and GaN, and no gate oxide or silicon nitride was checked.", "levels": "Passed in HSE06 and DD-r²SCAN, and missed in the other two. 55 of 57 were found, and missed by 0.13 eV on average (10% of the gap), and by up to 0.67. DD-r²SCAN's missed by 0.13, HISS's by 0.18 and r²SCAN's by 0.28. Differences within a host missed by 0.14 eV, which is 90% of their mean size, though those over 0.2 eV had the right sign in 93% of pairs. The only three in oxides (Ga₂O₃ and ZnO) were all about 0.4 eV too shallow (34 to 71% of their depth). HSE06's gaps of GaN and AlN are 8% too narrow, and the other hybrids' 5 to 16% too wide. Oxides' gaps may be further off.", "relaxation_energies": "Missed. 20 were too large by 0.17 eV on average (53% of the measured mean), as an offset and not a factor, and the other hybrids' were larger still. In GaN about 0.07 eV of that comes from how the measured ones are defined. Changes within a host were good to 28%, and those over 0.1 eV had the right sign in 96% of pairs. Ten phonon energies were 37% too low, largely as they leave out the ions beyond the cell.", "light": "Missed. All 16 energies were too low, by 0.45 eV on average (17%; DD-r²SCAN's missed by 12% and HISS's by 11%) and by up to 1.3 in ZnO, though changes over 0.2 eV within a host all had the right sign. Ten widths in GaN were within 11% on average, but their order was unreliable.", "cross_sections": "Missed badly. 30 of 44 got a value. The 16 that release under three times their relaxation energy were off by a median factor of 10, and by up to 10⁵. The other 14 were off by a median factor of about 6,000, and by up to 10¹⁰ or more, nearly all too low, as were all 7 at attractive centres.", "barriers": "Missed. The cross-sections' own had a value for only 11, which missed by 0.02 eV on average, or as much as their size. Of the 16 classical barriers on the curves, 8 were under 0.1 eV, and the rest were 0.12 to 2.3 eV. So a high barrier or a small cross-section here doesn't show that the real capture is slow."}, "known_error": "A random sample, of 69 levels of 25 defects, was repeated in HSE06 in a cell about twice as large, at one k-point. In gaps over 2 eV the levels moved by 0.3% of the gap on average, the relaxation energies by 1.5% of their mean and the barriers by 5% of theirs. In narrower gaps those were 1.3%, 7% and 27%, the last mostly in a few cases. Cross-sections typically moved under twofold, but at worst by over 10⁵ (in Ge). By the later, fuller set of those repeats, about one in nine distances between the minima, and one in seven Huang–Rhys factors, moved by 10% or more. Searching 26 crossings in all coordinates changed their barriers by about 20% of their mean, and lowered 5 by over 0.1 eV. In a small cell, VASP's HSE06 repeated 172 sums of the two relaxation energies to 0.3% of their mean in the wider gaps, and to 0.5% in the narrower. In one more it ended in another electronic state, and was 55% higher. A barrier that rests on an extended curve is rough. Searching 61 defects again, with three times the random moves, found a lower state at 7 of their 183 stable charges (4%).", "definitions": "Q is the mass-weighted distance along the straight line from the higher charge's minimum (x = 0) to the lower's (x = 1). A charge's relaxation energy is its energy at the other's structure above its own minimum. Its phonon energy is from the cell's curvature along Q about that minimum, and its Huang–Rhys factor counts the phonons in its relaxation. A barrier on the curves is the least classical energy at which the two states meet, with the carrier at its band's edge. Tunnelling or a crossing off the line can make a real activation energy far lower, and a repulsive centre's field adds to it. Marcus's is (released − λ)²/4λ, for the mean relaxation energy λ, where the two are within twofold. A capture is inverted if it releases more than the final charge's relaxation energy. Light's energies are vertical ones, between the level and that band's edge. They're given where they lie in the gap and both charges keep the carrier on the defect, and don't show that it glows. A width is at half height, for a Gaussian. It takes one vibration along the line for all those in the cell, and so is narrower than they would give wherever soft and stiff ones both take part. A cross-section is for direct capture by many phonons alone, into one final structure, and is the coefficient over √(3kT/m), with the density-of-states mass. It leaves out capture through excited or hydrogen-like states, other vibrations, Auger capture and light, so a real one can be far larger. The carrier is taken to be in its band, though many oxides trap holes by themselves. A host's atom between the sites, with an empty site beside it, has sometimes just swung aside by about 1 Å, with its bonds whole. A small v is a vacancy.", "notes_with_values_in_HSE06_unless_they_name_another_method": ["In this host HSE06 traps a hole with no defect, about 0.24 eV from its band's edge. So a defect binds one only by as much as its level is deeper than that.", "Some of these results are doubtful; see the notes after them."], "band_gap_eV": {"HSE06": 4.21, "DD-r²SCAN": 5.54, "HISS": 5.39, "r²SCAN": 3.02}, "level_above_valence_band_eV": {"HSE06": 1.44, "DD-r²SCAN": 2.16, "HISS": 1.97, "r²SCAN": 0.72}, "distance_between_the_minima_u½Å": {"HSE06": 2.6, "DD-r²SCAN": 2.74, "HISS": 2.9, "r²SCAN": 2.25}, "longest_move_of_an_atom_Å": {"HSE06": 0.24, "DD-r²SCAN": 0.25, "HISS": 0.24, "r²SCAN": 0.2}, "part_of_each_relaxation_energy_from_ions_beyond_the_cell_eV": 0.3, "states": [{"charge": -1, "net_spin_μB": 1, "structure_in_HSE06": "One Ga lies between the sites, with 6 O at 1.90 to 2.02 Å. One Mg lies on a 6-fold site of Ga, with 6 O at 1.97 to 2.16 Å. A 4-fold site of Ga is empty, 1.81 Å from the Ga and 3.33 Å from the Mg. A 4-fold site of Ga is empty, 1.81 Å from the Ga and 6.64 Å from the Mg. The two empty sites are 3.61 Å apart. Those two atoms are 4.97 Å apart.", "relaxation_is_a_rough_one_from_an_extended_curve_in": "r²SCAN", "relaxation_energy_eV": {"HSE06": 1.02, "DD-r²SCAN": 1.25, "HISS": 1.35, "r²SCAN": 0.58}, "phonon_energy_meV": {"HSE06": 35, "DD-r²SCAN": 34, "HISS": 33, "r²SCAN": 29}, "Huang_Rhys_factor": {"HSE06": 25.0, "DD-r²SCAN": 31.0, "HISS": 35.0, "r²SCAN": 14.0}}, {"charge": -2, "net_spin_μB": 2, "structure_in_HSE06": "One Ga lies between the sites, with 6 O at 1.96 to 2.04 Å. One Mg lies on a 6-fold site of Ga, with 6 O at 1.97 to 2.17 Å. A 4-fold site of Ga is empty, 1.80 Å from the Ga and 3.32 Å from the Mg. A 4-fold site of Ga is empty, 1.81 Å from the Ga and 6.62 Å from the Mg. The two empty sites are 3.61 Å apart. Those two atoms are 4.91 Å apart.", "relaxation_energy_eV": {"HSE06": 1.5, "DD-r²SCAN": 1.58, "HISS": 1.65, "r²SCAN": 1.05}, "phonon_energy_meV": {"HSE06": 38, "DD-r²SCAN": 39, "HISS": 38, "r²SCAN": 37}, "Huang_Rhys_factor": {"HSE06": 36.0, "DD-r²SCAN": 37.0, "HISS": 39.0, "r²SCAN": 24.0}}], "electron_capture": {"reaction": "Mg_Ga–v_Ga(-1) + e⁻ → Mg_Ga–v_Ga(-2)", "centre": "repulsive", "energy_released_eV": {"HSE06": 2.77, "DD-r²SCAN": 3.38, "HISS": 3.42, "r²SCAN": 2.3}, "barrier_rests_on_an_extended_curve_in": "HSE06, DD-r²SCAN, HISS and r²SCAN", "barrier_on_the_curves_eV": {"r²SCAN": "0.2 to 0.4, by whether the extension is straight or follows the carrier's eigenvalue, whose 0.2 is usually the nearer"}, "Marcus's_barrier_eV": {"HSE06": 0.45, "DD-r²SCAN": 0.68, "HISS": 0.62, "r²SCAN": 0.68}, "emitted_light_eV": {"HSE06": 1.27, "DD-r²SCAN": 1.79, "HISS": 1.78, "r²SCAN": 1.25}, "its_width_at_0_K_eV": {"HSE06": 0.64, "DD-r²SCAN": 0.65, "HISS": 0.64, "r²SCAN": 0.52}, "absorbed_light_that_frees_the_carrier_eV": {"HSE06": 3.79, "DD-r²SCAN": 4.63, "HISS": 4.78}, "doubts_on_the_cross_section": "The coupling along the line is very weak, as it is where symmetry forbids it, so other vibrations, or a band just past the edge, may carry the capture. With the coupling at Mg_Ga–v_Ga(-2) instead, HSE06 gives 1.3e-23 cm², though that coupling may be another orbital's.", "direct_multiphonon_cross_section_at_300_K_cm²": {"HSE06": 1.6e-22, "DD-r²SCAN": 1.4e-24, "HISS": 1.7e-24}, "its_range_among_the_hybrids_in_decades": 2.1, "in_HSE06": {"coupling_eV_per_u½Å": 0.0023, "coupling_taken_at": "Mg_Ga–v_Ga(-1)", "Sommerfeld_factor_at_300_K": 0.029, "coefficient_at_300_K_cm³_per_s": 3.7e-15, "cross_section_cm²": {"150 K": 1.1e-23, "450 K": 1e-21}, "its_activation_energy_near_300_K_eV": 0.12}}, "hole_capture": {"reaction": "Mg_Ga–v_Ga(-2) + h⁺ → Mg_Ga–v_Ga(-1)", "centre": "attractive", "energy_released_eV": {"HSE06": 1.44, "DD-r²SCAN": 2.16, "HISS": 1.97, "r²SCAN": 0.72}, "barrier_rests_on_an_extended_curve_in": "HSE06, DD-r²SCAN, HISS and r²SCAN", "barrier_on_the_curves_eV": {"HSE06": 0.03, "DD-r²SCAN": "0.2 to 0.3, by where the extension begins", "r²SCAN": 0.01}, "Marcus's_barrier_eV": {"HSE06": 0.01, "DD-r²SCAN": 0.1, "HISS": 0.04, "r²SCAN": 0.0}, "emitted_light_eV": {"HSE06": 0.42, "DD-r²SCAN": 0.91, "HISS": 0.61}, "its_width_at_0_K_eV": {"DD-r²SCAN": 0.48}, "absorbed_light_that_frees_the_carrier_eV": {"HSE06": 2.94, "DD-r²SCAN": 3.75, "HISS": 3.61, "r²SCAN": 1.77}, "doubts_on_the_cross_section": "A value over 1.1e-14 cm² passes what s-wave scattering allows at 300 K, so it only shows that the capture is very fast.", "direct_multiphonon_cross_section_at_300_K_cm²": {"HSE06": 1.1e-14, "HISS": 1.9e-15, "r²SCAN": 1.7e-14}, "its_range_among_the_hybrids_in_decades": 0.8, "in_HSE06": {"coupling_eV_per_u½Å": 0.0035, "coupling_taken_at": "Mg_Ga–v_Ga(-1)", "Sommerfeld_factor_at_300_K": 56.0, "coefficient_at_300_K_cm³_per_s": 6.5e-08, "cross_section_cm²": {"150 K": 1.9e-14, "450 K": 7.8e-15}, "its_activation_energy_near_300_K_eV": -0.02}}, "agreement_between_methods": {"the_level_lies": {"in the gap's lower half": "HSE06, DD-r²SCAN, HISS and r²SCAN"}, "the_lower_barrier_on_the_curves_is": {"the hole's": "HSE06 and HISS"}, "the_electron's_capture_is": {"inverted": "HSE06, DD-r²SCAN, HISS and r²SCAN"}, "the_hole's_capture_is": {"inverted": "HSE06, DD-r²SCAN, HISS and r²SCAN"}, "range_of_λ_among_the_hybrids_as_percent_of_its_mean": 17}, "atoms_in_HSE06": {"orbital_that_takes_the_carrier": "By Löwdin's projections at x = 0.5 and one k-point, which can make like atoms differ, it has 46% on O6 (mostly p) and 39% on O5 (mostly p), and 1% on the half of the atoms that is furthest from the defect.", "bonds_and_near_distances_that_change_most_Å_from_-1_to_-2": ["O5–O6 2.29 → 2.70", "O4–O5 3.177 → 3.041", "O6–Ga4 2.017 → 1.904", "O2–O5 2.957 → 2.846", "O6–O1 2.968 → 2.867", "Ga3–O5 2.005 → 1.910", "O1–Ga1 1.900 → 1.969", "Ga1–O2 1.897 → 1.966", "Ga2–O6 1.882 → 1.826", "O6–Ga1 2.016 → 1.961"], "shortest_distances_between_a_vacancy's_neighbours_Å": ["O–O 2.96 → 2.85 (3.04 in the perfect crystal)", "O–O 2.97 → 2.87 (3.04 in the perfect crystal)", "O–O 2.89 → 2.99 (2.96 in the perfect crystal)", "O–O 2.90 → 2.99 (2.96 in the perfect crystal)", "O–O 2.99 → 2.98 (2.96 in the perfect crystal)", "O–O 3.00 → 2.99 (2.96 in the perfect crystal)"], "columns": "atom | place at x = 0, in Å from the defect's middle | move to x = 1, in Å | moments at x = 0 and 1, in μB | Bader charges likewise", "nearest_atoms": ["Mg1 | -0.60 -1.18 -3.46 | 0.01 -0.01 0.01 | 0.01 0.01 | 1.75 1.75", "Ga1 | 0.20 0.48 1.15 | 0.00 -0.14 0.00 | 0.00 0.00 | 2.06 2.06", "O1 | 0.56 1.79 -0.18 | 0.00 -0.02 0.02 | 0.01 0.01 | -1.33 -1.33", "O2 | -0.16 1.79 2.48 | 0.01 -0.02 -0.03 | 0.01 0.01 | -1.33 -1.33", "O3 | -1.05 0.46 -2.30 | -0.04 0.00 -0.03 | 0.88 0.88 | -0.79 -0.79", "O4 | 1.38 0.34 4.64 | 0.03 -0.01 0.02 | 0.88 0.87 | -0.73 -0.73", "O5 | -0.09 -1.16 2.26 | -0.07 0.08 0.21 | -0.43 0.01 | -1.07 -1.33", "O6 | 0.49 -1.17 0.04 | 0.07 0.07 -0.17 | -0.50 0.01 | -1.02 -1.33", "O7 | 2.21 0.35 1.36 | 0.02 0.00 0.00 | 0.00 0.00 | -1.36 -1.36", "O8 | -1.81 0.35 0.95 | -0.01 -0.01 0.00 | 0.00 0.00 | -1.35 -1.36", "O9 | 1.32 -1.17 -3.03 | 0.02 0.00 -0.06 | 0.00 0.00 | -1.39 -1.40", "O10 | -0.97 -2.73 -2.23 | 0.00 0.00 0.01 | -0.01 0.00 | -1.39 -1.41", "O11 | -2.55 -1.15 -4.15 | 0.00 0.00 -0.01 | 0.01 0.02 | -1.40 -1.40", "O12 | -0.46 0.41 -4.90 | 0.00 0.00 -0.01 | 0.00 0.00 | -1.39 -1.39", "Ga2 | -0.55 -2.65 -0.49 | 0.07 0.09 0.00 | -0.01 0.00 | 1.98 1.98", "Ga3 | -2.09 -1.16 2.21 | 0.04 0.00 0.05 | -0.01 0.00 | 2.03 2.03", "Ga4 | 2.50 -1.15 0.09 | -0.05 0.01 -0.05 | -0.01 0.00 | 2.03 2.02"]}, "curves_in_HSE06": {"columns": "x | Q in u½Å | the cell's energy in eV above its own minimum, of Mg_Ga–v_Ga(-1) | of Mg_Ga–v_Ga(-2). Brackets mark a point that the curve leaves out, as one charge's electrons are changing their state there or before it, and a dash one that wasn't obtained.", "points": ["-1.43 | -3.71 | (2.397) | (4.810)", "-1.09 | -2.84 | 1.431 | (3.517)", "-0.75 | -1.95 | 0.626 | (2.643)", "-0.39 | -1.02 | 0.160 | (2.066)", "0.00 | 0.00 | 0.000 | 1.204", "0.25 | 0.65 | 0.059 | 0.673", "0.50 | 1.30 | 0.223 | 0.295", "0.75 | 1.95 | 0.470 | 0.073", "1.00 | 2.60 | (0.726) | 0.000", "1.34 | 3.49 | (0.954) | 0.136", "1.73 | 4.49 | – | 0.595", "2.12 | 5.51 | – | 1.395", "2.54 | 6.59 | – | 2.594"]}, "host_crystal": {"primitive_cell_Å": ["0.0000 3.0398 0.0000", "-1.3888 0.0000 5.6410", "6.1283 -1.5199 0.0022"], "supercell_matrix": [[-2, -2, -1], [-4, 1, 0], [1, -1, -2]], "nearest_image_Å": 12.6, "means_over_directions_in_r²SCAN": {"optical_permittivity": 3.78, "static_permittivity": 11.0, "mean_longitudinal_optical_phonon_meV": 80}, "masses_of_one_band_and_valley_in_HSE06": {"electron": {"density_of_states": 0.27, "harmonic_mean": 0.27}, "hole": {"density_of_states": 3.7, "harmonic_mean": 3.6}}}, "notes_on_the_results": {"notes_with_values_in_HSE06_unless_they_name_another_method": ["Mg_Ga–v_Ga(-1) is never the lowest charge (a negative U), by at least 0.03 eV: +1 and -2 are equal at 1.47 eV from the valence band's edge, though their lowest states and its own aren't all on one kind of site.", "In r²SCAN the search's lowest Mg_Ga–v_Ga(-1) had a net spin of 3 μB, but that method's values here are at HSE06's spin.", "Mg_Ga–v_Ga(-1) has opposed moments, and may be a broken-symmetry stand-in for its true spin state.", "In the search for starts this pair at -1 and -2 lay above its separated parts at every Fermi level, so there it isn't bound, and would last only while they can't move.", "When the search's Mg_Ga–v_Ga(-1), which is 0.16 eV above the lowest, was given an electron, it relaxed to a state 3.71 eV above the lowest Mg_Ga–v_Ga(-2).", "In HSE06, DD-r²SCAN, HISS and r²SCAN Mg_Ga–v_Ga(-2) changes its electronic state on the way to the conduction band, probably as its remaining hole hops to the carrier's atom. Its curve is extended from before that change.", "In HSE06 the carrier changes its orbital on the defect between the minima. The curves keep to one orbital, so barriers beyond that change are less sure."]}, "run_times": ["HSE06 relaxation and search for lower electronic states in our DFT code, 4 runs (169 atoms): 32 to 89 s each on one H100.", "HSE06 in our DFT code: both charges' relaxations, the points of both curves, and the searches for lower electronic states (169 atoms): 319 s on one H100.", "HSE06 relaxation of the perfect supercell, and band edges in the primitive cell, in our DFT code (170 atoms): 19 s on one H200.", "HSE06 electron–phonon couplings with the band edges in our DFT code (169 atoms): 233 s on one H100.", "DD-r²SCAN in our DFT code: both charges' relaxations, the points of both curves, and the searches for lower electronic states (169 atoms): 496 s on one H100.", "DD-r²SCAN relaxation of the perfect supercell, and band edges in the primitive cell, in our DFT code (170 atoms): 17 s on one H200.", "HISS in our DFT code: both charges' relaxations, the points of both curves, and the searches for lower electronic states (169 atoms): 637 s on one H100.", "HISS relaxation of the perfect supercell, and band edges in the primitive cell, in our DFT code (170 atoms): 51 s on one H200.", "r²SCAN in our DFT code: both charges' relaxations, the points of both curves, and the searches for lower electronic states (169 atoms): 1,897 s on 32 vCPUs (Intel Xeon 6975P-C).", "r²SCAN relaxation of the perfect supercell, and band edges in the primitive cell, in our DFT code (170 atoms): 20 s on 32 vCPUs (AMD EPYC)."]}